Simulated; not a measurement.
{"formula": "CoMoO3(SeO3)·H2O", "space_group": "P-1", "property": "lattice thermal conductivity", "of": {"temperature_K": 600}, "method": {"name": "the phonons' Boltzmann equation with three-phonon, four-phonon and isotope scattering but none by spins, and wave-like tunnelling between branches, on forces from r²SCAN+U", "program": "The DFT code, phono3py 4.13 and FourPhonon 1.3, with our own scripts for the force constants", "known_error": "In our tests near 300 K, some in PBEsol, crystals that were too anharmonic for this method or had imaginary modes came out at 0.3 to 4 times the measured value."}, "notes": ["The forces are those of the antiferromagnetic state that was calculated, at 0 K. Heat that the spins carry is left out, and so is their scattering of phonons. That scattering would lower the lattice's part, above all where the spins are disordered. In our test at 300 K, MnF₂, MnO and MnTe, and NiO and Fe₂O₃ with a U, came out at 0.7 to 1.4 times their measured conductivities, but Cr₂O₃ at 3.4 times.", "An element's sites are numbered in the order in which the structure lists them.", "Wavevectors q are in the reciprocal axes of the conventional cell.", "The remaining notes are on the crystal's structure and ground state.", "In our tests on oxides, the gap in r²SCAN with a U missed measured ones by 0.5 eV on average, and was about as often too wide as too narrow.", "r²SCAN+U can choose the wrong magnetic order, or give one to a crystal that really has none."], "caution": "Some of these results are doubtful; see the notes after them.", "values": {"conductivity_W_per_m_K": null}, "structure": {"cell": {"a": 4.973, "b": 6.623, "c": 8.876, "alpha": 91.04, "beta": 97.75, "gamma": 110.07}, "sites": [["Co", "1a", 0, 0, 0], ["Co", "1h", 0.5, 0.5, 0.5], ["Mo", "2i", 0.2056, 0.9052, 0.6056], ["H", "2i", 0.384, 0.3644, 0.1366], ["H", "2i", 0.4624, 0.7411, 0.9809], ["Se", "2i", 0.1405, 0.6885, 0.2415], ["O", "2i", 0.1459, 0.9583, 0.7864], ["O", "2i", 0.1636, 0.1897, 0.5104], ["O", "2i", 0.2152, 0.7838, 0.0735], ["O", "2i", 0.2688, 0.6619, 0.6048], ["O", "2i", 0.3341, 0.5261, 0.2776], ["O", "2i", 0.3572, 0.2559, 0.0541], ["O", "2i", 0.3677, 0.9145, 0.3712]], "relaxed_in": "r²SCAN+U (U = 2.3 eV on Co and 2.7 eV on Mo)", "starting_structure": "a calculated one from the Materials Project"}, "ground_state": {"method": "r²SCAN+U", "program": "dft", "energy_above_hull_meV_per_atom": 0, "magnetic_order": "antiferromagnetic"}, "notes_on_the_results": {"notes": ["The conductivity isn't settled, since at 600 K the calculated widths of its phonons are on average 48.9% of their frequencies, counting none as over 100%, and we trust this perturbation theory only up to 8%. Without four-phonon scattering, whose calculated rates are unsure once they are so high, the mean width would be 9.3%. The fitted force constants give no imaginary phonon.", "The solution itself came to 1.12 W/(m K), as a mean over directions. That and the figures below may be far off, and count as no values. In our tests, crystals that were too anharmonic mostly came out at 0.4 to 0.9 times their measured conductivities, but CuI at 4 times. The force constants were fitted to the forces in 70 randomly displaced supercells, with Born charges found by perturbation theory with PBEsol+U, on the crystal as relaxed in that, with a U of 3.32 eV on Co and 4.38 eV on Mo.", "By direction, the solution came to 1.22 W/(m K) along a, 1.12 along b and 1.21 along c, and its principal values are 0.83, 0.99 and 1.53. The lowest lies 27° from the normal to a and c.", "The heat capacity is 3.08 MJ/(m³ K). In displacements as large as classical thermal motion's, the cubic forces are 22% of the harmonic ones. The strongest bonds set that figure, which says little of a loosely held atom. Over all the modes, most of which carry little heat, the phonons' widths are on average 48.9% of their frequencies, and would be 9.3% without four-phonon scattering. Four-phonon collisions make 62% of the scattering of those that carry the heat.", "Half of the heat is carried by phonons below 51 cm⁻¹, and nine tenths below 354, in a spectrum that reaches 3469 and whose widest gap runs from 1564 to 3314. Half is carried by free paths of over 0.62 nm, in modes that hold 0.45% of the heat capacity. Half is carried by phonons that are faster than 2.5 km/s, and half by those that live longer than 0.35 ps. These medians follow whichever modes still carry the heat, so more scattering can raise them.", "By frequency, in steps of 100 cm⁻¹ from zero, the shares of the heat are 58, 17, 11, 6, 2 and 1%, with 5% above 600. By branch, counted from the lowest at each wavevector, the first 6 carry 15, 29, 12, 1, 1 and 1%, and the other 66 together 42%.", "These are the 8 modes with the largest shares of the heat on this mesh of 315 wavevectors, each with its number of equivalent wavevectors, its frequency, speed and lifetime, and their joint share: branch 2 at q = (0, 1/7, 0), ×2, 23 cm⁻¹, 2.9 km/s, 4.7 ps, 5.7%; branch 1 at q = (−1/9, 1/7, 1/5), ×2, 29 cm⁻¹, 2.6 km/s, 6.5 ps, 5.7%; branch 3 at q = (0, 0, 1/5), ×2, 39 cm⁻¹, 4.9 km/s, 1.4 ps, 5.1%; branch 2 at q = (0, 0, 1/5), ×2, 25 cm⁻¹, 3.2 km/s, 3.1 ps, 4.9%; branch 2 at q = (0, 1/7, −1/5), ×2, 31 cm⁻¹, 3.0 km/s, 2.9 ps, 3.5%; branch 1 at q = (1/9, −1/7, 0), ×2, 24 cm⁻¹, 2.6 km/s, 2.8 ps, 3.0%; branch 3 at q = (0, 1/7, 0), ×2, 37 cm⁻¹, 4.9 km/s, 0.82 ps, 2.9%; branch 2 at q = (0, 1/7, 1/5), ×2, 31 cm⁻¹, 2.7 km/s, 2.4 ps, 2.1%. The modes nearest Γ also stand for the longer waves that the mesh misses, so their shares, and those of the lowest frequencies, depend on the mesh. The four-phonon rates are sampled at random, so the lifetime and share of a mode that is scattered mostly that way can be far off.", "It would be 43% higher without four-phonon scattering, the same with one isotope of each element, and the same by relaxation times, which treat every collision as resisting the flow. Tunnelling between modes gives 89% of it, or 1.00 W/(m K), which is left out of the shares of the heat above. In grains of 100 nm, whose walls scatter every phonon, it is 1.11 W/(m K), or 99% as much. That includes 1.00 W/(m K) of tunnelling, which was calculated again with the walls' scattering added to the modes' widths. Of the heat in those grains, tunnelling aside, half is carried below 53 cm⁻¹ and nine tenths below 361, and the lowest three branches carry 53%. With tunnelling, the conductivity within such a grain is 1.21 W/(m K) along a, 1.11 along b and 1.20 along c. Tunnelling isn't calculated again for the mean values without four-phonon scattering and with one isotope of each element, but is held at 1.00 W/(m K).", "By the fitted force constants, the lowest optical mode at Γ is 76 cm⁻¹, with 80% of its kinetic energy on O (59% on O6 and 19% on O3) and 15% on Se; and the lowest mode of the waves that double the cell, at q = (0, 0, 1/2), is 29 cm⁻¹, with 33% of its kinetic energy on O, 32% on Mo, 25% on Se and 10% on Co (10% on Co2). Under 40 cm⁻¹ the fit can be off by tens of cm⁻¹, and can hide a weak instability. A mode can be low because its atoms are heavy, so these shares needn't show which atom is held most loosely.", "At 600 K its phonons are strongly damped. Heat then also shifts their frequencies, which is left out, and can change the value by a third or more. The widths and the four-phonon share may be too high, and the conductivity too low, since the crystal has stiff bonds, with phonons up to 3469 cm⁻¹, and where such bonds swing, as in a molecular ion, this method can overstate four-phonon scattering. Hydrogen's zero-point motion is large, and its effect on the force constants is left out. In our test, r²SCAN gave LiH 1.5 times its measured conductivity, and NaH 3 times a pressed pellet's.", "A separate calculation of its harmonic spectrum, by frozen waves, found no imaginary mode at its own wavevectors."]}, "run_times": {"this_property": ["Drawing of randomly displaced supercells: 7 s on 4 vCPUs (Intel Xeon).", "r²SCAN+U single point, 74 runs (spin-polarised): from 24 s (144 atoms, 2 k-points) to 8.8 min (240 atoms, 4 k-points) on 16 vCPUs, summing to 3.7 h.", "PBEsol+U single point, 3 runs (48 atoms, spin-polarised): from 20 s (20 k-points) to 1.7 min (72 k-points) on 16 vCPUs (Intel Xeon), summing to 2.7 min.", "PBEsol+U search for the lowest filling of the orbitals (48 atoms, 8 k-points, spin-polarised, light settings): 2.3 min on 16 vCPUs (Intel Xeon).", "PBEsol+U relaxation (48 atoms, 20 k-points, spin-polarised, 8 steps): 30 s on 16 vCPUs (Intel Xeon).", "PBEsol+U single point with band energies, 3 runs (48 atoms, 72 k-points, spin-polarised): from 21 s (bands at 15 k-points) to 2.1 min (bands at 61 k-points) on 16 vCPUs, summing to 3.9 min.", "PBEsol+U DFPT permittivity and Born charges with their ground state (48 atoms, 36 k-points, further k-points of its own for the field's response, spin-polarised): 10 min on 16 vCPUs (Intel Xeon).", "phono3py and FourPhonon, phonon Boltzmann transport with three-phonon scattering and randomly sampled four-phonon processes, after a fit of force constants to given forces (24 atoms, 315 three-phonon q-points): 20 min on 16 vCPUs (AMD EPYC).", "Together these used 69 vCPU-hours."]}}